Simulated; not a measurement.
{"formula": "Rb2CmNb2O7", "space_group": "Cmcm", "property": "relaxed structure and formation energy", "method": {"name": "r²SCAN", "program": "dft", "known_error": "On compounds of Pa to Cm in our tests, with or without rVV10, it missed over 50 measured formation enthalpies by 0.07 to 0.08 eV per atom and 147 volumes by 2.2% on average."}, "notes": ["DFT took every step of the relaxation. No distortion of lower symmetry was looked for, except any that an order of spins or orbitals brings, so the crystal may be unstable against one.", "The values with spin–orbit coupling rest on a further run, with no atom moved and the spins started along c. All the others leave it out. With Pa to Cm we haven't tested the coupling's effect on the formation energy against measurement, and it can differ much between functionals and between programs.", "The hull is built from a list of measured and predicted phases of these elements, in the same method. Most of those were relaxed by a learned potential and then loosely by DFT, which in a few left the potential's cell as it was.", "In our tests the cohesive energies of 22 transition metals missed by 0.4 eV per atom on average, and a compound carries its elements' errors in proportion.", "In our tests the cohesive energies of Th to Cm missed by up to 1 eV per atom.", "The density takes Cm's mass number as 247.", "The states at the Fermi level are averaged over about 0.1 eV.", "A label such as O1 counts that element's sites, in the structure's order.", "The formation energy is relative to bcc Rb, antiferromagnetic distorted double hcp Cm, bcc Nb and O₂ molecules.", "Our list of phases has no other structure of this formula, so none was compared.", "Nearly all the compounds of Cm from which the hull is built are copies of like elements' compounds, so a missing competing phase is likelier than usual.", "Curium has no stable isotope, so this crystal is radioactive.", "Without a U, r²SCAN can turn an insulating oxide or halide with moments into a metal.", "r²SCAN can choose the wrong magnetic order in a metal."], "values": {"formation_energy_eV_per_atom": -2.833, "energy_above_hull_meV_per_atom": 2, "cohesive_energy_eV_per_atom": 6.0, "band_gap_eV": 0.0, "states_at_fermi_level_per_eV_per_atom": 0.08, "unenhanced_sommerfeld_coefficient_mJ_per_K2_per_mol_of_atoms": 0.19, "density_g_per_cm3": 6.61, "volume_Å3_per_atom": 14.98, "magnetic_order": "antiferromagnetic", "kind_of_order_is_decided_in_this_method": true, "net_moment_μB_per_formula_unit": 0.0, "formation_energy_with_spin_orbit_eV_per_atom": -2.824, "band_gap_with_spin_orbit_eV": 0.0, "states_at_fermi_level_with_spin_orbit_per_eV_per_atom": 0.08, "dimensions_of_bonding": 3, "is_polar": false, "nearest_neighbours_Å": {"Nb–O": 1.84, "Cm–O": 2.37, "Rb–O": 2.77}, "neighbours": {"Rb": "7 O at 2.77 to 2.99 Å [2 more O at 3.52 Å]", "Cm": "11 O (1 at 2.37, 4 at 2.52 and 6 at 2.85 Å) [1 more O at 3.30 Å]", "Nb": "6 O at 1.84 to 2.12 Å [NbO₆ octahedron, uneven bonds, angles 81 to 101°]", "O1": "2 Nb at 2.12 Å (156° apart) and 3 Cm (1 at 2.37 and 2 at 2.85 Å)", "O2": "2 Nb at 2.00 Å (178° apart), 2 Cm at 2.85 Å and 2 Rb at 2.98 Å", "O3": "2 Nb at 2.08 Å (148° apart) and 2 Cm at 2.52 Å", "O4": "1 Nb at 1.84 Å and 5 Rb at 2.77 to 2.99 Å"}, "shortest_distances_of_other_pairs_Å": {"Cm–Nb": 3.5, "Rb–Nb": 3.52, "Rb–Rb": 3.81, "Cm–Cm": 3.97}, "lowest_mixture_of_other_formulas": [{"formula": "CmNbO4", "space_group": "C2/c", "share_of_atoms": 0.375, "formation_energy_eV_per_atom": -3.325, "structure_is_by_analogy": true}, {"formula": "Rb3NbO4", "space_group": "Pnma", "share_of_atoms": 0.361, "formation_energy_eV_per_atom": -2.359, "structure_is_from": "Alexandria"}, {"formula": "Rb3Nb5O10", "space_group": "Amm2", "share_of_atoms": 0.188, "formation_energy_eV_per_atom": -2.537, "structure_is_from": "our own calculations"}, {"formula": "Cm3NbO7", "space_group": "Pnma", "share_of_atoms": 0.076, "formation_energy_eV_per_atom": -3.416, "structure_is_by_analogy": true}], "energy_above_that_mixture_meV_per_atom": 2}, "structure": {"cell": {"a": 22.467, "b": 5.669, "c": 5.647}, "sites": [["Rb", "8g", 0.193, 0.226, 0.25], ["Cm", "4c", 0, 0.2461, 0.25], ["Nb", "8g", 0.0925, 0.75, 0.25], ["O", "4c", 0, 0.8276, 0.25], ["O", "8e", 0.0913, 0, 0], ["O", "8e", 0.4326, 0, 0], ["O", "8g", 0.174, 0.7092, 0.25]], "relaxed_in": "r²SCAN", "before_relaxation": {"source": "a guess, made by putting other elements into another crystal's structure, with its cell estimated from like compounds, by learned potentials and a fit to DFT's volumes", "space_group": "Cmcm", "cell": {"a": 22.434, "b": 5.692, "c": 5.69}, "sites": [["Rb", "8g", 0.1936, 0.226, 0.25], ["Cm", "4c", 0, 0.2554, 0.25], ["Nb", "8g", 0.0926, 0.7531, 0.25], ["O", "4c", 0, 0.8436, 0.25], ["O", "8e", 0.0941, 0, 0], ["O", "8e", 0.4352, 0, 0], ["O", "8g", 0.1747, 0.7014, 0.25]]}}, "notes_on_the_results": {"notes": ["Through its 11 O, Cm shares faces with 2 Cm and 6 Nb, edges with 2 Cm and 2 Nb, and corners with 2 Cm. Through its 6 O, Nb shares faces with 3 Cm, an edge with 1 Cm, and corners with 5 Nb (Nb–O–Nb 148 to 178°). That count leaves out Rb.", "The relaxed crystal is itself among the listed phases, one built by analogy with a form of Rb₂LaNb₂O₇.", "Its Fermi level lies about 1.2 eV above a gap of about 2.4 eV, with 4 electrons between them for every 48 atoms."]}, "run_times": {"relaxation_and_ground_state": ["r²SCAN single point (24 atoms, 32 k-points, spin-polarised): 98 s on 4 vCPUs (Intel Xeon).", "r²SCAN single point, 18 runs (spin-polarised): from 21 s (24 atoms, 72 k-points, light settings) to 6.2 min (48 atoms, 144 k-points) on 16 vCPUs, summing to 23 min.", "r²SCAN relaxation (24 atoms, 100 k-points, spin-polarised, 9 steps): 5.5 min on 16 vCPUs (Intel Xeon).", "r²SCAN single point with band energies (48 atoms, 144 k-points, bands at 176 k-points, spin-polarised): 26 min on 16 vCPUs (Intel Xeon).", "r²SCAN single point with density of states (48 atoms, 30 k-points, 240-point k-mesh for the density of states, spin-polarised): 7.3 min on 16 vCPUs (Intel Xeon).", "r²SCAN+SOC single point with density of states (48 atoms, 30 k-points, 240-point k-mesh for the density of states): 2.0 h on 16 vCPUs (Intel Xeon).", "Together these used 48 vCPU-hours."]}}